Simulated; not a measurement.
{"series": "Ions by the loss of F from HfFₙ(NH3), in the gas", "what_changes": "the number of F ligands, n", "about": "These values are gathered from the members' own records, and the series may have further members that aren't given here. A pair of members is compared in the methods that have both. The methods disagree on it if two put it in opposite orders, each by more than any stated margin, and it's otherwise too close to tell if one is within that margin. Signs are counted likewise. A percentage is null where the mean size is within the margin. Agreement between methods doesn't show that they're right.", "quantities": [{"quantity": "the threshold at 0 K of dissociative attachment, with the electron on what is lost, in eV"}, {"quantity": "the threshold at 0 K of dissociative ionisation, in eV", "methods_and_checks": ["A threshold is the least energy that an electron has to bring for the parts at rest, with no barrier or resonance calculated, and a negative one means that the step gives out energy. Single points in PySCF, in a triple-zeta basis with diffuse functions (quadruple zeta for CCSD(T)), on ωB97X-D3(BJ) structures, with a shared spin–orbit shift and, unless the value is vertical, zero-point energy. A member may never have been made. Each ion has the lowest form that any start reached. Other isomers weren't searched for, and may lie lower. The check that follows covers only the members that are marked as within it. On 16 measured thresholds of dissociative ionisation (of halomethanes, three hydrides and three carbonyls), ωB97M-V is off by a mean of 0.25 eV (2.1%), which passes the limit of 3% that was set beforehand, as do its trends."], "members": [{"member": "e⁻ + HfF(NH3) → Hf(NH3)⁺ + F + 2 e⁻", "note": "In the reference determinant of CCSD(T), Hf(NH3)⁺ is a mixture of spins (⟨S²⟩ is 1.07, against 0.75 for a pure doublet), which makes CCSD(T) and B2GP-PLYP-D3(BJ) less sure.", "ωB97M-V": 12.39, "PBE0-D3(BJ)": 12.34, "r²SCAN-D4": 12.45, "B2GP-PLYP-D3(BJ)": 12.51, "CCSD(T)": 12.52}, {"member": "e⁻ + HfF2(NH3) → HfF(NH3)⁺ + F + 2 e⁻", "note": "In ωB97M-V, HfF(NH3)⁺ is a mixture of spins (⟨S²⟩ is 0.32, against 0.00 for a pure singlet), and no energy is corrected for that.", "ωB97M-V": 12.58, "PBE0-D3(BJ)": 12.44, "r²SCAN-D4": 12.64, "B2GP-PLYP-D3(BJ)": 12.65, "CCSD(T)": 12.77}, {"member": "e⁻ + HfF3(NH3) → HfF2(NH3)⁺ + F + 2 e⁻", "ωB97M-V": 12.65, "PBE0-D3(BJ)": 12.52, "r²SCAN-D4": 12.69, "B2GP-PLYP-D3(BJ)": 12.65, "CCSD(T)": 12.7}, {"member": "e⁻ + HfF4(NH3) → HfF3(NH3)⁺ + F + 2 e⁻", "ωB97M-V": 12.86, "PBE0-D3(BJ)": 12.7, "r²SCAN-D4": 12.86, "B2GP-PLYP-D3(BJ)": 12.87, "CCSD(T)": 12.93}], "agreement": {"margin": 0.05, "all methods": {"on_each_member's_sign": {"agree": 4, "disagree": 0}, "on_each_pair's_order": {"agree": 5, "disagree": 1}}, "PBE0-D3(BJ) against ωB97M-V": {"on_each_member's_sign": {"agree": 4, "disagree": 0}, "on_each_pair's_order": {"agree": 6, "disagree": 0}, "mean_difference": -0.12, "mean_absolute_difference_as_percent_of_the_mean_size": 1.0, "mean_absolute_difference_in_changes_between_members_as_percent_of_their_mean_size": 23.0}, "r²SCAN-D4 against ωB97M-V": {"on_each_member's_sign": {"agree": 4, "disagree": 0}, "on_each_pair's_order": {"agree": 5, "disagree": 0, "too_close_to_tell": 1}, "mean_difference": 0.04, "mean_absolute_difference_as_percent_of_the_mean_size": 0.3, "mean_absolute_difference_in_changes_between_members_as_percent_of_their_mean_size": 13.5}, "B2GP-PLYP-D3(BJ) against ωB97M-V": {"on_each_member's_sign": {"agree": 4, "disagree": 0}, "on_each_pair's_order": {"agree": 5, "disagree": 0, "too_close_to_tell": 1}, "mean_difference": 0.05, "mean_absolute_difference_as_percent_of_the_mean_size": 0.4, "mean_absolute_difference_in_changes_between_members_as_percent_of_their_mean_size": 28.4}, "CCSD(T) against ωB97M-V": {"on_each_member's_sign": {"agree": 4, "disagree": 0}, "on_each_pair's_order": {"agree": 5, "disagree": 1}, "mean_difference": 0.11, "mean_absolute_difference_as_percent_of_the_mean_size": 0.9, "mean_absolute_difference_in_changes_between_members_as_percent_of_their_mean_size": 32.4}}}, {"quantity": "the threshold at 0 K of dissociative attachment, with the electron on what remains, in eV"}]}